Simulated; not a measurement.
{"formula": "YRhBN", "space_group": "P4/nmm", "property": "plasma frequency and Fermi velocity", "method": {"name": "r²SCAN", "program": "The DFT code and BoltzTraP2 26.3.1", "known_error": "In our tests on 28 metals, its plasma frequencies missed the measured ones by 13% in the median and were mostly too high, most of all in the magnets Fe and FeSn, at 1.7 and 2.6 times the measured."}, "notes": ["BoltzTraP2 interpolated the bands from 1183 irreducible k-points. The sums over the Fermi surface are at 300 K, without spin–orbit coupling. The plasma frequency is Drude's, unscreened. All electrons are taken to have one mean free path λ, which isn't calculated. Correlations that make electrons heavier are left out."], "structure": {"origin_choice": 2, "cell": {"a": 3.699, "c": 7.411}, "sites": [["Y", "2c", 0.25, 0.25, 0.3361], ["Rh", "2a", 0.75, 0.25, 0], ["B", "2c", 0.25, 0.25, 0.8451], ["N", "2c", 0.25, 0.25, 0.6445]], "relaxed_in": "r²SCAN", "starting_structure": "a calculated one from the Open Quantum Materials Database"}, "values": {"plasma_frequency_eV": 3.28, "rms_fermi_velocity_1e5_m_per_s": 4.25, "resistivity_times_mean_free_path_1e-16_ohm_m2": 22.7, "lowest_plasma_frequency_eV": 3.26, "highest_plasma_frequency_eV": 3.31, "resistivity_times_mean_free_path_along_best_axis_1e-16_ohm_m2": 20.8, "resistivity_times_mean_free_path_along_worst_axis_1e-16_ohm_m2": 27.4}, "ground_state": {"method": "r²SCAN", "program": "dft", "energy_above_hull_meV_per_atom": 0, "magnetic_order": "none"}, "notes_on_the_results": {"notes": ["The plasma frequency is 3.26 eV in the ab plane and 3.31 along c, with a root mean square of 3.28. On their own k-mesh, these sums have 0.29 states per eV and atom at the Fermi level.", "The resistivity times λ is 20.8 × 10⁻¹⁶ Ω m² in the ab plane and 27.4 along c, with a harmonic mean of 22.7."]}, "run_times": {"this_property": ["r²SCAN single point with band energies, 2 runs (8 atoms, 432 k-points): 11 s (bands at 90 k-points) and 20 s (bands at 195 k-points) on 4 vCPUs (AMD EPYC).", "r²SCAN single point with band energies, 5 runs (8 atoms, 432 k-points): from 7 s (bands at 320 k-points) to 15 s (bands at 1,183 k-points) on 16 vCPUs (AMD EPYC), summing to 51 s.", "BoltzTraP2, band interpolation and Boltzmann transport, 4 runs (8 atoms, 5 bands): from 7 s (90 irreducible k-points) to 12 s (1,183 irreducible k-points) on 4 vCPUs (AMD EPYC), summing to 34 s.", "Together these used 18 vCPU-minutes."]}}